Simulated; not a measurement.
{"formula": "Li13P4N10Cl3", "space_group": "Fm-3m", "property": "effective masses", "method": {"name": "r²SCAN without spin–orbit coupling or phonons, as the bare bands' conductivity masses, averaged over each edge's carriers at 300 K", "program": "The DFT code and BoltzTraP2 26.3.1", "known_error": "In our tests against HSE06 with spin–orbit coupling, r²SCAN's mean masses were 8% off for the electrons of 12 semiconductors and 13% off for the holes of nine, which were mostly too light."}, "notes": ["The distance to the next band is the least at one k-point, among the states within 0.1 eV of the edge.", "The remaining notes are on the crystal's structure and ground state.", "The gap in r²SCAN is typically 20 to 30% too narrow, by our tests."], "structure": {"cell": {"a": 13.852}, "sites": [["Li", "24e", 0.144, 0, 0], ["Li", "32f", 0.3718, 0.3718, 0.3718], ["Li", "48h", 0, 0.1821, 0.1821], ["P", "32f", 0.1776, 0.1776, 0.1776], ["N", "32f", 0.1123, 0.1123, 0.1123], ["N", "48g", 0.1133, 0.25, 0.25], ["Cl", "24e", 0.3162, 0, 0]], "relaxed_in": "r²SCAN", "starting_structure": "a measured one from the Crystallography Open Database"}, "values": {"electron_mass_mₑ": 0.7, "electron_density_of_states_mass_mₑ": 0.68, "effective_density_of_conduction_states_at_300_K_per_cm3": 1.4e+19, "conduction_bottom_at": "Γ", "distance_to_the_next_conduction_band_eV": 0.71, "hole_mass_mₑ": 2.5, "hole_density_of_states_mass_mₑ": 4.3, "effective_density_of_valence_states_at_300_K_per_cm3": 2.2e+20, "valence_top_at": "X", "distance_to_the_next_valence_band_eV": 0.2}, "ground_state": {"method": "r²SCAN", "program": "dft", "energy_above_hull_meV_per_atom": 0, "magnetic_order": "none"}, "run_times": {"this_property": ["r²SCAN single point with band energies, 5 runs (60 atoms, 16 k-points): from 10 s (bands at 10 k-points) to 3.0 min (bands at 320 k-points) on 16 vCPUs (AMD EPYC), summing to 5.5 min.", "BoltzTraP2, band interpolation and Boltzmann transport (60 atoms, 4 bands, 81 irreducible k-points): 5 s on 4 vCPUs (AMD EPYC).", "Together these used 88 vCPU-minutes."]}}